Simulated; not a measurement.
{"step": "SiCl2CH3* → SiClCH3* + Cl*", "face": "ZrSi₂(021)", "about": "Part of a network of reactions for the thermal atomic layer deposition of ZrSi2 on itself. The slab was cut from the crystal at rev-vdW-DF2's lattice (a = 3.698, b = 14.789, c = 3.674 Å), and is 8.9 Å thick, with its lowest 56% of atoms held and Si outermost. In rev-vdW-DF2 it had the lowest surface energy, by only 2.8%, of 36 endings of 9 low-index faces that aren't polar, each in its smallest cell, at chemical potentials midway between those of the film's equilibria with its two neighbouring solids. In rev-vdW-DF2's tests of this slab with Cl, CO and an adatom, a finer k-mesh than the energies' moved an energy of adsorption by up to 0.02 eV (1.3%), a wider cell (where the site was the same) by 0.03 eV (2.3%), and more held layers by 0.10 eV (7.1%), where the percentages are of those energies' mean size. By rev-vdW-DF2's static energies this ending would take up more Si even at the film's Si-poor limit, so a lone fragment here binds to a face that would probably be partly covered.", "method": "Plane-wave PAW DFT in our DFT code. rev-vdW-DF2 made the structures and vibrations, from starts that learned potentials proposed, and r²SCAN+rVV10, optB88-vdW and RPBE are single points on those structures. optB88-vdW is close kin to rev-vdW-DF2, so their agreement shows little, and RPBE has no dispersion, so it binds large fragments too weakly. A star marks what is adsorbed. Each fragment is alone in its cell on a clean face, where a film that grows is crowded and rough. Energies are electronic, with no zero-point energy unless they say so. The slab is Zr18Si36, with its lowest 30 atoms held, in a cell of 0.92 nm² by 25 Å, with a dipole correction. Its k-mesh is 2×2 shifted for structures and 3×3 for energies, which are extrapolated from a Gaussian smearing of 0.2 eV. Each energy had a search for lower electronic states. rev-vdW-DF2's also tested for a magnet, and the other methods have spin only where it found one. Wavenumbers are with the slab held still, so by the reduced mass the stretch of a bond to one of its atoms is too low, by up to about half where that atom is much the lighter. Reactants and products are each at their lowest found, and apart, from runs that aren't among those timed here. Atoms count as bonded within 1.22 times the sum of their covalent radii plus 0.1 Å, and hollows of different stacking aren't told apart.", "search": "The learned potential PET-MAD began 18 scans and 40 guesses with the bonds half made, and refined the lowest, which it also tried at 24 other places. Another learned potential climbed from 32 copies of the lowest tops. DFT tried 4 of the lowest paths, and a lower one may exist. Moves between sites and conformers are taken to be faster than the step. One calculator jumped between all these structures, which is the likely cause of any warning on its trajectory's energy.", "known_errors": ["Against 15 barriers of small molecules on Ru, Rh, Ir and NiAl, derived from measurements (three are those of functionals that match molecular beams, one of them RPBE), the mean absolute error was 0.41 eV (46% of the mean size) in rev-vdW-DF2, 0.50 (55%) in r²SCAN+rVV10, 0.35 (39%) in optB88-vdW and 0.16 (18%) in RPBE. On average rev-vdW-DF2 put the 7 from the gas 0.56 eV (77%) too low, the 5 splittings on the surface 0.29 eV (31%) too low and the 3 recombinations 0.28 eV (22%) too high. In rev-vdW-DF2, 29 differences between them of over 0.2 eV (0.87 on average) were 58% off, and 86% had the right sign. So rev-vdW-DF2 missed our pass mark (0.2 eV and 25%, with differences under 50% off and 85% right in sign). RPBE met it. Trends between faces are barely tested. No measured case had a halogen, a precursor or a large ligand, or was on Mo or a silicide.", "A random 162 steps were searched again on PET-MAD alone, about three times as hard and from another seed. In rev-vdW-DF2 its top was over 0.1 eV lower (about 14% of a typical barrier) in 24, and that much higher in 11. Only 10 of the lower ones were converged saddles that lead to the products, and those were at most 0.5 eV lower.", "As a test of the program alone, VASP made r²SCAN+rVV10 single points on the same structures for 1099 steps of smaller fragments without spin. Its barriers differed from our DFT code's by a mean 0.004 eV (0.6% of their mean size), and by at most 0.03."], "outcome": "The top is a saddle that was converged on DFT's forces, with a negative curvature along its mode. DFT relaxations from its two sides gave the structures before and after it. Those could stop at 0.05 eV/Å, so either may be a shelf and no true minimum.", "top_above_the_reactants_eV": {"rev-vdW-DF2": 0.4, "r²SCAN+rVV10": 0.58, "optB88-vdW": 0.47, "RPBE": 0.59, "range": "0.19 eV, 37% of their mean size (0.18 eV without RPBE)"}, "reaction_energy_eV": {"rev-vdW-DF2": -0.56, "r²SCAN+rVV10": -0.61, "optB88-vdW": -0.47, "RPBE": -0.51, "range": "0.14 eV, 26% of their mean size (0.14 eV without RPBE)", "signs": "agree"}, "rates": {"about": "By transition-state theory, at kT/h over the highest in free energy of the top and the two sides, with no tunnelling, diffusion or count of equivalent paths. Where two fragments meet, a constant is per site, and is to be multiplied by both coverages. The adsorbate's atoms vibrate harmonically on a rigid slab, with imaginary modes and those under 50 cm⁻¹ raised to that, which understates the entropy of what is loosely bound.", "°C": [200, 300, 400], "forward": {"rev-vdW-DF2_zero_point_change_to_the_top_eV": -0.04, "rev-vdW-DF2_prefactor_over_the_top_at_300_°C_per_s": "2.4e+12", "log10_rate_constant_per_s": {"rev-vdW-DF2": [8.5, 9.2, 9.7], "r²SCAN+rVV10": [6.5, 7.6, 8.3], "optB88-vdW": [7.8, 8.6, 9.2], "RPBE": [6.4, 7.5, 8.3], "range": [2.1, 1.7, 1.4], "range_without_RPBE": [2.0, 1.6, 1.4]}}, "backward": {"rev-vdW-DF2_zero_point_change_to_the_top_eV": -0.02, "rev-vdW-DF2_prefactor_over_the_top_at_300_°C_per_s": "3.7e+12", "log10_rate_constant_per_s": {"rev-vdW-DF2": [2.6, 4.3, 5.6], "r²SCAN+rVV10": [0.0, 2.2, 3.8], "optB88-vdW": [2.8, 4.6, 5.8], "RPBE": [1.0, 3.0, 4.5], "range": [2.8, 2.4, 2.0], "range_without_RPBE": [2.8, 2.4, 2.0]}}}, "in_rev-vdW-DF2": {"apart": {"SiCl2CH3*": "Si to 1 Si; Cl to 1 Zr", "SiClCH3*": "Si to 2 Si and 1 Zr", "Cl*": "Cl to 1 Si and 1 Zr"}, "along_the_path": {"before": {"eV_against_the_top_on_the_structures_mesh": -0.04, "parting_Si5–Cl7_Å": 2.35, "bonded": "Si to 2 Si; Cl to 1 Zr (×2)"}, "top": {"eV_against_the_top_on_the_structures_mesh": 0.0, "parting_Si5–Cl7_Å": 2.72, "bonded": "Si to 2 Si; Cl to 1 Zr (×2)"}, "after": {"eV_against_the_top_on_the_structures_mesh": -0.04, "parting_Si5–Cl7_Å": 3.29, "bonded": "Si to 2 Si; Cl to 1 Zr (×2)"}}, "at_the_top": {"bonds_to_the_slab_Å": {"Si5–Si(s)": [2.41, 2.46], "Cl6–Zr(s)": [2.77], "Cl7–Zr(s)": [2.6]}, "own_bonds_Å": {"C1–H2": 1.1, "C1–H3": 1.1, "C1–H4": 1.1, "C1–Si5": 1.88, "Si5–Cl6": 2.29, "Si5–Cl7": 2.72}, "bader_charge_e": -0.63, "bader_charges_e": {"C1": -0.71, "H2": 0.02, "H3": 0.05, "H4": 0.04, "Si5": 1.34, "Cl6": -0.71, "Cl7": -0.66}, "work_function_eV": {"clean": 4.95, "with_it": 4.9}, "d_band_centre_of_the_bonded_atoms_when_clean_eV": 1.31, "largest_move_of_a_slab_atom_Å": 0.25, "wavenumbers_cm-1": "41i 73 85 98 115 129 137 164 193 219 250 293 675 741 766 1213 1387 1396 2943 3026 3040", "structure_Å": "C1 0.00 0.00 2.78; H2 0.60 -0.91 2.62; H3 -0.81 -0.23 3.48; H4 0.64 0.78 3.22; Si5 -0.70 0.58 1.14; Cl6 -1.37 2.68 1.75; Cl7 -3.28 -0.09 1.68; Si(s) 0.76 1.57 -0.51; Si(s) -1.16 -1.23 -0.47; Zr(s) -1.55 3.22 -0.96; Zr(s) -3.59 0.20 -0.89"}}, "run_times": ["a search for a fragment's poses with the learned potential PET-MAD (61 atoms): 218 s on 16 vCPUs (AMD EPYC).", "a search for a step's saddles with the learned potential PET-MAD (61 atoms): 1,144 s on 16 vCPUs (AMD EPYC).", "rev-vdW-DF2 search for a saddle and its ends in our DFT code, with the learned potential PET-MAD choosing the steps, 2 runs (61 atoms): 363 to 422 s each on 16 vCPUs (Intel Xeon).", "rev-vdW-DF2 relaxation of a slab in our DFT code (54 atoms): 18 s on 16 vCPUs (AMD EPYC).", "rev-vdW-DF2 single point on a slab in our DFT code, with a search for lower electronic states, 3 runs (54 to 61 atoms): 11 to 202 s each on 16 vCPUs (AMD EPYC, Intel Xeon).", "r²SCAN+rVV10 single point on a slab in our DFT code, with a search for lower electronic states, 2 runs (54 to 61 atoms): 53 to 105 s each on 16 vCPUs (AMD EPYC, Intel Xeon).", "optB88-vdW single point on a slab in our DFT code, with a search for lower electronic states, 2 runs (54 to 61 atoms): 21 to 50 s each on 16 vCPUs (AMD EPYC, Intel Xeon).", "RPBE single point on a slab in our DFT code, with a search for lower electronic states, 2 runs (54 to 61 atoms): 16 to 30 s each on 16 vCPUs (AMD EPYC).", "searches for saddles and their ends with a learned potential, and not DFT (61 atoms): 17 s on one shared H100.", "rev-vdW-DF2 force constants of an adsorbate by finite differences in our DFT code, 2 runs (61 atoms): 159 to 261 s each on 16 vCPUs (AMD EPYC)."]}